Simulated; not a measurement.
{"formula": "InS", "space_group": "Pnnm", "property": "large polarons", "method": {"name": "r²SCAN, by Fröhlich's model and Feynman's solution of it, from the band masses, the Born charges and the vibrations at Γ", "program": "dft", "known_error": "In our tests on six simple semiconductors and halides, the electrons' coupling lay within 20% of the value that follows from measurements in five (listed by Devreese, arXiv:cond-mat/0004497) and was half of it in CuCl (whose measured phonon we took from memory), and holes, edges of d or f bands and compounds of Pb, Bi or Po weren't tested."}, "notes": ["Spin–orbit coupling is left out. Where the edge is made of the p, d or f levels of In, it can change a mass severalfold, and the other values change with the mass.", "Masses are in electron masses, at the polar phonons' energy from each band edge, and α is the Fröhlich coupling. The model leaves out short-range forces, which can trap a carrier whatever its α.", "Here k is in the reciprocal vectors of the cell that is given.", "The remaining notes are on the crystal's structure and ground state.", "The gap in r²SCAN is typically 20 to 30% too narrow, by our tests."], "caution": "The crystal's structure or ground state is in some doubt; see the notes after the results.", "structure": {"cell": {"a": 4.706, "b": 10.657, "c": 3.964}, "sites": [["In", "4g", 0.124, 0.1194, 0], ["S", "4g", 0.0419, 0.6552, 0]], "relaxed_in": "r²SCAN", "starting_structure": "a measured one from the Crystallography Open Database"}, "values": {"electron_frohlich_coupling": 0.74, "electron_polaron_binding_meV": 24, "electron_polaron_mass_m_e": 0.42, "hole_frohlich_coupling": 0.879, "hole_polaron_binding_meV": 29, "hole_polaron_mass_m_e": 0.69, "mean_longitudinal_polar_phonon_meV": 33}, "ground_state": {"method": "r²SCAN", "program": "dft", "energy_above_hull_meV_per_atom": 0, "magnetic_order": "none"}, "notes_on_the_results": {"notes": ["ε∞ is 7.85 and ε₀ is 13.6, and 1/ε∞ − 1/ε₀, as a mean over directions, is 0.0550. The longitudinal polar modes that screen most lie between 24 and 40 meV.", "Electrons, at a point near k = (0, 0.29, 0): the conductivity mass is 0.37, and α uses ⟨√m⟩² = 0.40. Summed over the polar modes, α is 0.74, and with a mean phonon of 33 meV the length √(ħ/2mω) is 17.0 Å. The polaron is bound by 24.4 meV, and its mass is 0.42. By direction and band, the masses run from about 0.21 to 0.74 or more, so one mass stands for them only roughly.", "Holes, at a point near k = (0.34, 0, 0): the conductivity mass is 0.58, and α uses ⟨√m⟩² = 0.62. Summed over the polar modes, α is 0.88, and with a mean phonon of 33 meV the length √(ħ/2mω) is 13.6 Å. The polaron is bound by 29.3 meV, and its mass is 0.69. With the band's anisotropy, the coupling is taken to add to the polaron's mass as α = 1.01 would in a round band. By direction and band, the masses run from about 0.34 to 1.2 or more, so one mass stands for them only roughly.", "The remaining notes are on the crystal's structure and ground state.", "Its volume ends 7% larger than in the measured structure from which it began, which is beyond the usual error."]}, "run_times": {"this_property": ["r²SCAN DFPT Γ-point phonons, permittivity and Born charges with their ground state (8 atoms, 80 k-points, 320-point k-mesh for the field's response in a reduced basis): 2.3 min on 16 vCPUs (AMD EPYC).", "r²SCAN single point with band energies, 4 runs (8 atoms, 48 k-points): from 2 s (bands at 1 k-point) to 6 s (bands at 99 k-points) on 4 vCPUs (AMD EPYC), summing to 17 s.", "Together these used 38 vCPU-minutes."]}}